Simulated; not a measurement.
{"title": "GeH₂ leaving (*Ge)GeH₃, on Ge(111), with one H on each top Ge atom (after 2 H₂)", "sort": "elimination of a divalent product", "process": "chemical etching, by neutral molecules or atoms in a vacuum, with no ions, light or solvent", "equation": "(*Ge)GeH₃ → *GeH + GeH₂(g)", "notation": "A star marks an atom that is bound to the rest of the solid, a dot a dangling bond, and (g) one molecule or atom in the gas.", "surface": "Ge(111), with one H on each top Ge atom. The surface had already been through (*Ge)₃GeH + H₂(g) → (*Ge)₂GeH₂ + *GeH. Then came (*Ge)₂GeH₂ + H₂(g) → (*Ge)GeH₃ + *GeH. Each earlier step gave the lowest such product that a search found, whatever its barrier.", "series": [{"series": "A surface atom hands back one end group and leaves with two (the atom's end groups: H₃; the atom's bonds to the solid: 1; the earlier steps: 2 × H₂; the group that moves: H)", "what_changes": "the surface and its site", "here": "Ge(111), with one H on each top Ge atom; site 1; (*Ge)GeH₃"}], "method": {"slab": "The slab was cut from the bulk crystal, with 3 bilayers and an H-capped back. The lowest bilayer and its H are held. For this record DFT relaxed all but the 27 held atoms of the slab's 76 (Ge₅₄H₂₂), in a periodic cell of 12.00 by 12.00 Å at 120° (1.25 nm²) that is 25 Å high. The cell's sides and the held atoms' places were set beforehand, with our DFT code, another plane-wave PAW code.", "dft": "Plane-wave PAW DFT in VASP 6.6.1, with a cutoff of 500 eV, a 2×2 mesh of k-points shifted from Γ by 0.5 and 0.5 of a step, Gaussian smearing of 0.01 eV and a dipole correction. Each gas is one molecule in a box, at the same cutoff. The PAW datasets are VASP's Ge_GW, Ge_d and H_GW, whose projectors are applied in real space on slabs. Of an element's two, the one with the d shell as valence is for its atoms in the bonds that the search named, those that leave, those bound to N, O or F before the step, and a gas's. Structures were converged on r²SCAN+rVV10's own forces, to 0.045 eV/Å unless a doubt says otherwise, by our optimiser, in which a learned potential only chooses the next point. Each energy is then a single point from a fresh start, with its total moment held at a whole number. Where a closed shell on a slab had orbitals that polarise easily, or a narrow gap, a start with opposed moments was tried too, and a triplet if that won, if the gap was narrow or, in r²SCAN+rVV10, if one atom had filled and empty levels close together. A molecule with a small gap was tried at other total moments. Other methods began from r²SCAN+rVV10's moments, and on a slab kept an open shell's total. The lowest state is given, and that search can miss a lower one. The values in HSE06-D3(BJ), rev-vdW-DF2 and RPBE are such single points on r²SCAN+rVV10's structures, and not those methods' own minima or saddles. RPBE has no dispersion term, so can put a state that dispersion binds, as it does a large adsorbed molecule, far too high. Short launches in RPBE start each run, seed its spins, and print the charges of r²SCAN+rVV10's orbitals, which they then hold still. Their energies and forces, of which VASP can warn, aren't used. HSE06's exact exchange is on VASP's coarser grid (PRECFOCK = Fast), which by an estimate puts about 1% of such cases off by 0.02 to 0.05 eV, or over 10% of a small value.", "search": "Paths were searched with the potential PET-MAD (PET-MAD-S 1.6, learned from r²SCAN without spin), with D3(BJ) added. From 3 choices of reacting atoms it relaxed 112 poses with the bonds half made, tried to climb from 19 of them to saddles, and drove the bonds from 10 other starts, and found 15 paths, repeats included. 6 of the lowest paths were then tried in DFT. The record gives the lowest, preferring those without side reactions. Each saddle has a negative curvature in DFT, and was followed down on both sides. A lower path, or another reaction altogether, may exist. Beside those counts, a second search from 37 new starts, with another learned potential, offered DFT two further paths. The lowest product was also sought by a second search, from new starts.", "clusters": "A value “on a cluster” is the slab's in HSE06-D3(BJ), plus the named method's less HSE06-D3(BJ)'s on H12Ge5, which is cut from each structure around the reacting atoms, with H on its 7 cut bonds. A gas is its own cluster. Those runs are PySCF's, all-electron and scalar-relativistic (X2C), with density fitting and no counterpoise correction. The functionals are in x2c-TZVPPall with added diffuse functions, and the VV10 and rVV10 terms are evaluated on densities that were converged without them. CCSD(T) is on restricted Hartree–Fock orbitals in x2c-TZVPPall, with a frozen core, and without the empty natural orbitals that MP2 and HSE06 hardly fill. MP2 adds those orbitals and the step to x2c-QZVPPall with diffuse functions, without extrapolating. Whatever the cluster leaves out, such as most of a molecule's binding by dispersion, stays the hybrid's. As a test of the cut, the change from r²SCAN+rVV10 to HSE06-D3(BJ) in the reaction energy differs by 0.10 eV between cluster and slab, or 5% of that value. In six steps of deposition, ωB97M-V's values on a cluster lay a mean 0.07 eV (6%) from its values on the whole slab in our DFT code, mostly binding more, and 0.19 eV (25%) for one adsorption.", "zero_point_terms": "They are harmonic, from the vibrations of 10 atoms at and around the reacting bonds, with all the others held. DFT's are from central differences of 0.03 Å, which soften the turning of an X–H, so that a free H₂'s or HF's reads up to about 200i cm⁻¹. "}, "known_errors": ["Against seven measured activation energies of eliminations from silanes, halodisilanes and germanes in the gas, r²SCAN+rVV10 with zero-point terms was off by 0.18 eV on average (8%), and missed our mark on the changes between like reactions (0.28 eV off, or about 100% of their mean size). On those molecules ωB97M-V (7%) and CCSD(T) (5%) met our marks. Taking SiF₂, SiCl₂, GeCl₂ or GeBr₂ out of a whole dimer on a perfect (100) terrace needed about twice the energy that their measured desorption temperatures imply (2.1 eV or 93% more, for an assumed prefactor of 10¹⁴ per second), which missed our mark, so a real face probably loses them by another route. These checks, and any counts of repeated searches, are from calculations in our DFT code, another code. The quickest 26 of 28 steps that were searched afresh in both codes had the same sort of outcome, though in one a search found only a part of the path. Their r²SCAN+rVV10 barriers and other energies differed by a mean 0.018 eV (under 2%), and by at most 0.05 eV but for two reaction energies (0.13 and 0.28 eV), whose searches probably found different products. The other 2 weren't compared.", "In a random 44 steps with a whole barrier, a harder search from another seed moved that by a mean 0.04 eV (3%), and lowered no highest saddle by over 0.05 eV, but in two it found only a barrier 0.3 or 0.5 eV (5 or 48%) higher. Of eight with a partial or stray path, it lowered one by 1.05 eV (75% of those barriers' mean). Of 11 with no barrier, it gave a saddle in one. ", "Energies are electronic ones, extrapolated to no smearing, with no zero-point, thermal or entropy terms and no spin–orbit coupling. They hold for this slab and coverage, and the slab's size wasn't varied for this case.", "A surface that earlier steps prepared may not be in its lowest form. ", "The earlier steps leave the group in a pit, where its neighbours' new atoms can press on it, and its leaving relieves that strain. "], "doubts": ["Some of these results are doubtful; see the notes after them."], "reacting_bonds": {"mechanism_searched": "The reacting Ge atom hands H to the Ge atom below it, and leaves.", "site_and_mechanism": "directly", "bonds_to_form": ["Ge39–H64"], "bonds_to_break": ["Ge46–H64", "Ge46–Ge39"]}, "outcome": "One saddle was found on the path. After that the new bonds are made, but what leaves had to be dragged off, and fell back when it was let go, so the path's end is no minimum. The path's end lies 0.25 eV above the saddle, so the whole step needs more than its barrier. The step's largest rise is from the surface before the step to the products apart.", "values": [{"quantity": "barrier, for a part of the step", "definition": "The energy of the saddle less that of the surface before the step.", "eV": {"r²SCAN+rVV10": 1.5, "CCSD(T) on a cluster": 1.63, "HSE06-D3(BJ)": 1.58, "rev-vdW-DF2": 1.33, "RPBE": 1.36, "ωB97M-V on a cluster": 1.75}, "agreement": "The slab's 3 methods with dispersion span 0.25 eV, or 17% of r²SCAN+rVV10's value.", "zero_point_term_to_add_eV": {"r²SCAN+rVV10": -0.07}}, {"quantity": "largest rise", "definition": "Each method's own largest rise from one state to a later one, between the reactants and the products, among the states that it calculated. In r²SCAN+rVV10 it's from the surface before the step to the products apart.", "eV": {"r²SCAN+rVV10": 1.99, "CCSD(T) on a cluster": 1.86, "HSE06-D3(BJ)": 2.03, "rev-vdW-DF2": 1.82, "RPBE": 1.36, "ωB97M-V on a cluster": 1.78}, "agreement": "The slab's 3 methods with dispersion span 0.21 eV, or 11% of r²SCAN+rVV10's value.", "zero_point_term_to_add_eV": {"r²SCAN+rVV10": -0.15}}, {"quantity": "reaction energy", "definition": "The energy of the products apart less that of the surface before the step. It's negative where the step releases energy. The surface after was relaxed from this path's end, and may not be in its lowest form.", "eV": {"r²SCAN+rVV10": 1.99, "CCSD(T) on a cluster": 1.86, "HSE06-D3(BJ)": 2.03, "rev-vdW-DF2": 1.82, "RPBE": 1.22, "ωB97M-V on a cluster": 1.78}, "agreement": "The slab's 3 methods with dispersion agree on the sign, and span 0.21 eV, or 11% of r²SCAN+rVV10's value. RPBE, without dispersion, has the same sign as r²SCAN+rVV10.", "zero_point_term_to_add_eV": {"r²SCAN+rVV10": -0.15}}], "notes": ["Where two minima follow each other on the path, the saddle between them wasn't located. They can differ in conformation or in bonding.", "A separate search over sites and conformers found no product of this equation alone that lies more than 0.05 eV below this path's.", "No rate is given, since the barrier or the vibrations that were calculated don't support one."], "states": {"about": "All of these are r²SCAN+rVV10's, unless a key names another method. An atom's number is its place in the cell, and a bonded neighbour is any atom within about 1.3 times the sum of the covalent radii, which at a saddle can be a mere contact. Energies count from the surface before the step, with any arriving gas far away. An imaginary wavenumber is from DFT's curvature along a direction that the optimiser's model gave, so its size is roughly a lower limit. Stiff vibrations are the harmonic ones above 1300 cm⁻¹, of the atoms around the reacting bonds alone. A slab's gap and edges are those of the whole thin slab at its k-points, surface states and underside included, so they aren't the material's own. Those points omit Γ, so they can overstate even the slab's gap, and serve only to compare states. Where a molecule has no bound empty level, its LUMO is a state of its box. The dipole is the whole cell's, and is positive where its positive end is on top. Bader's charges are left out where their basins were doubtful, and on a slab with covalent bonds between like atoms, where their signs can mislead. Hirshfeld's are on another scale, and are usually several times smaller. ", "in_order": [{"state": "the surface before the step", "is": "a minimum", "energy_eV": 0.0, "lengths_Å": {"Ge39–H64": 3.35, "Ge46–H64": 1.53, "Ge46–Ge39": 2.47}, "stiff_vibrations_per_cm": [2053, 2062, 2088, 2113, 2127], "bonded_neighbours_Å": {"Ge39": "Ge54 2.43, Ge48 2.43, Ge46 2.47, Ge30 2.54", "Ge46": "H73 1.53, H64 1.53, H75 1.54, Ge39 2.47", "H64": "Ge46 1.53"}, "hirshfeld_charges_e": {"Ge39": 0.02, "Ge46": 0.18, "H64": -0.06}, "gap_eV": {"r²SCAN+rVV10": 1.54, "HSE06-D3(BJ)": 1.88}, "band_edges_from_the_vacuum_eV": {"r²SCAN+rVV10": {"highest_filled": -4.74, "lowest_empty": -3.2}, "HSE06-D3(BJ)": {"highest_filled": -4.91, "lowest_empty": -3.04}}, "dipole_e_Å": -0.03}, {"state": "the path's start", "is": "a minimum", "energy_eV": 0.0, "lengths_Å": {"Ge39–H64": 3.48, "Ge46–H64": 1.53, "Ge46–Ge39": 2.47}}, {"state": "the saddle", "is": "a saddle", "energy_eV": 1.5, "lengths_Å": {"Ge39–H64": 2.24, "Ge46–H64": 1.54, "Ge46–Ge39": 2.84}, "angles_deg": {"Ge46–H64–Ge39": 96, "Ge46–Ge39–H64": 33}, "imaginary_wavenumber_per_cm": 619, "stiff_vibrations_per_cm": [2001, 2062, 2070, 2097, 2113], "bonded_neighbours_Å": {"Ge39": "Ge54 2.42, Ge48 2.43, Ge30 2.55, Ge46 2.84", "Ge46": "H73 1.53, H75 1.54, H64 1.54, Ge39 2.84", "H64": "Ge46 1.54"}, "hirshfeld_charges_e": {"Ge39": 0.06, "Ge46": 0.12, "H64": -0.04}, "gap_eV": {"r²SCAN+rVV10": 1.16, "HSE06-D3(BJ)": 1.52}, "dipole_e_Å": -0.02}, {"state": "intermediate 1", "is": "a minimum", "energy_eV": 1.17, "lengths_Å": {"Ge39–H64": 1.65, "Ge46–H64": 1.79, "Ge46–Ge39": 3.14}}, {"state": "the path's end", "is": "no minimum, but the point to which the atoms were dragged", "energy_eV": 1.75, "lengths_Å": {"Ge39–H64": 1.53, "Ge46–H64": 3.33, "Ge46–Ge39": 4.28}}, {"state": "the surface after the step", "is": "a minimum", "lengths_Å": {"Ge39–H64": 1.53}, "stiff_vibrations_per_cm": [2066, 2070, 2117], "bonded_neighbours_Å": {"Ge39": "H64 1.53, Ge54 2.41, Ge48 2.41, Ge30 2.44", "H64": "Ge39 1.53"}, "hirshfeld_charges_e": {"Ge39": 0.05, "H64": -0.06}, "gap_eV": {"r²SCAN+rVV10": 1.56, "HSE06-D3(BJ)": 1.9}, "band_edges_from_the_vacuum_eV": {"r²SCAN+rVV10": {"highest_filled": -4.71, "lowest_empty": -3.15}, "HSE06-D3(BJ)": {"highest_filled": -4.89, "lowest_empty": -3.0}}, "dipole_e_Å": 0.0}, {"state": "the leaving gas", "is": "a molecule of GeH₂", "stiff_vibrations_per_cm": [1906, 1918], "bonded_neighbours_Å": {"Ge46": "H73 1.59, H75 1.59"}, "hirshfeld_charges_e": {"Ge46": 0.23}, "homo_lumo_gap_eV": {"r²SCAN+rVV10": 2.45, "HSE06-D3(BJ)": 3.16}}]}, "structures": {"about": "Positions in Å of the reacting groups and the atoms that hold them, with the vacuum along +z. The minima and saddles are r²SCAN+rVV10's. The slab is periodic in its plane, so two bonded atoms may be printed a cell apart.", "the path's start": "Ge30 4.00 4.70 11.76; Ge39 3.99 4.52 14.28; Ge46 3.84 5.84 16.36; Ge48 6.04 3.33 14.86; Ge54 1.97 3.30 14.85; H64 4.80 7.01 16.57; H73 2.41 6.29 16.65; H75 4.18 4.74 17.38", "the saddle": "Ge30 4.00 4.70 11.78; Ge39 3.99 4.49 14.32; Ge46 3.92 5.92 16.78; Ge48 6.05 3.32 14.87; Ge54 1.94 3.32 14.87; H64 4.85 6.15 15.57; H73 2.44 6.15 16.44; H75 4.04 4.46 17.26", "the surface after the step": "Ge30 4.00 4.62 11.62; Ge39 4.01 4.49 14.05; Ge48 6.03 3.43 14.85; Ge54 1.99 3.44 14.85; H64 4.01 5.90 14.65"}, "notes_on_the_results": {"doubts": ["Another proposed path, which might be lower, came to nothing in DFT. What was to leave only moved into another bond."]}, "run_times": ["search for the lowest product with the learned potential PET-MAD and D3(BJ), 3 runs (74 to 76 atoms): 146 to 165 s each on 16 vCPUs (AMD EPYC).", "relaxations with the learned potential PET-MAD and D3(BJ) (76 atoms): 102 s on 8 vCPUs (AMD EPYC).", "search for the step's paths with the learned potential PET-MAD and D3(BJ) (76 atoms): 1,209 s on 16 vCPUs (AMD EPYC).", "starts for a second search with the learned potential PET-MAD and D3(BJ) (76 atoms): 231 s on 8 vCPUs (AMD EPYC).", "searches for saddles and their ends with a learned potential, and not DFT (76 atoms): 38 s on one shared H100.", "single points on a second search's paths with the learned potential PET-MAD and D3(BJ) (76 atoms): 49 s on 4 vCPUs (AMD EPYC).", "first guesses at the step's saddles with the learned potential PET-MAD and D3(BJ) (76 atoms): 355 s on 16 vCPUs (AMD EPYC).", "relaxations with a learned potential, and not DFT (73 atoms): 3 s on one shared H100.", "checks of the proposed structures with the learned potential PET-MAD and D3(BJ) (76 atoms): 20 s on 8 vCPUs (AMD EPYC).", "single points of a molecule or a capped cluster in HSE06-D3(BJ), ωB97M-V, r²SCAN+rVV10, in a triple-zeta basis, in PySCF, 4 runs (3 to 17 atoms): 10 to 152 s each on 8 vCPUs (Intel Xeon).", "CCSD(T) of a molecule or a capped cluster in a triple-zeta basis, with MP2 in a quadruple-zeta one, in PySCF, 3 runs (14 to 17 atoms): 247 to 1,246 s each on 16 vCPUs (Intel Xeon).", "CCSD(T) of a molecule or a capped cluster in a triple-zeta basis, with MP2 in a quadruple-zeta one, in PySCF (3 atoms): 9 s on 8 vCPUs (Intel Xeon)."]}